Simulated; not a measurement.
{"formula": "Na3Cd2PtO6", "space_group": "C2/m", "property": "Bader charges", "method": {"name": "r²SCAN, with Bader's analysis of the density", "program": "our DFT code", "known_error": "In our tests on over 100 crystals, our DFT code's and VASP's mean charges of an element differed by 0.01 e in the median, and by about 0.3 e at most, in perchlorates, where our DFT code's match a calculation with all the electrons."}, "notes": ["A Bader charge is not an oxidation state: in a salt it's usually smaller, and in an alloy it also counts how the atoms share the space.", "Our own script averages the atoms' charges, and gives any maximum of the density on a bond between two like atoms of a non-metal or metalloid to those atoms.", "Electrons between the atoms, as in an electride, count as an atom's unless the density has a maximum there.", "The values leave out spin–orbit coupling.", "The remaining notes are on the crystal's structure and ground state.", "Without a U, r²SCAN can turn an insulating oxide or halide with moments into a metal.", "r²SCAN can give a metal moments that are too large, or that the real one lacks, and can choose the wrong order."], "caution": "The crystal's structure or ground state is in some doubt; see the notes after the results.", "structure": {"cell": {"a": 5.688, "b": 9.822, "c": 5.637, "beta": 110.27}, "sites": [["Na", "2a", 0, 0, 0], ["Na", "4g", 0, 0.333, 0], ["Cd", "4h", 0, 0.1676, 0.5], ["Pt", "2d", 0, 0.5, 0.5], ["O", "4i", 0.2783, 0, 0.7083], ["O", "8j", 0.2189, 0.3528, 0.7175]], "relaxed_in": "r²SCAN", "starting_structure": "a calculated one from the Alexandria database"}, "values": {"mean_charges_e": {"Na": 0.87, "Cd": 1.24, "Pt": 1.71, "O": -1.13}, "mean_basin_volumes_Å3": {"Na": 8.0, "Cd": 14.6, "Pt": 12.1, "O": 13.7}}, "ground_state": {"method": "r²SCAN", "program": "our DFT code", "energy_above_hull_meV_per_atom": 0, "magnetic_order": "ferromagnetic", "kind_of_order_is_decided_in_this_method": false}, "notes_on_the_results": {"notes": ["The remaining notes are on the crystal's structure and ground state.", "The magnetic order is undecided, since the lowest states are too close to rank with confidence.", "The ground state's Fermi level lies about 0.4 eV below a gap of about 2.1 eV, with 1 hole between them for every 12 atoms.", "Spin–orbit coupling takes the ground state's density of states at the Fermi level from 0.38 to 0.49 per eV per atom."]}, "run_times": {"this_property": ["Our DFT code, r²SCAN single point with Bader charges (12 atoms, 600 k-points, spin-polarised): 87 s on 16 vCPUs (Intel Xeon)."]}}